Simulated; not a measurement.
{"formula": "CuMgAs2O7", "space_group": "P2_1/c", "property": "relaxed structure and formation energy", "method": {"name": "r²SCAN+U (U = 3 eV on Cu)", "program": "dft", "known_error": "On oxides, oxysalts and halides of mono- and divalent Cu in our tests, each left out of the fit of its elements' energies, it missed measured formation enthalpies by 0.02 eV per atom on average. Its competing phases and elements may have used any of our builds. Put on one zero, their energies agreed within 0.13 meV per atom in nine of ten, but about one magnetic run in fifty ended in another state."}, "notes": ["The hull is built from a list of measured and predicted phases of these elements, in the same method. Most of those were relaxed by a learned potential and then loosely by DFT, which in a few left the potential's cell as it was.", "The energies of the metals with a U, and of O₂, F₂ and Cl₂, each have a shift that is fitted to measured formation enthalpies.", "A label such as As1 counts that element's sites, in the structure's order.", "Our list of phases has no other structure of this formula, so none was compared.", "The relaxed crystal is itself among the listed phases, one from the Materials Project.", "In our tests on ten oxides and oxychlorides of divalent Cu, the gap in r²SCAN with a U missed measured ones by 0.4 eV on average, and was from 1.0 too narrow to 0.4 too wide.", "r²SCAN+U can choose the wrong magnetic order, or give one to a crystal that really has none."], "caution": "Some of these results are doubtful; see the notes after them.", "values": {"formation_energy_eV_per_atom": -1.685, "energy_above_hull_meV_per_atom": 2, "band_gap_eV": 2.6, "gap_is_direct": false, "least_direct_gap_eV": 2.63, "density_g_per_cm3": 4.4, "volume_Å3_per_atom": 11.98, "magnetic_order": "antiferromagnetic", "kind_of_order_is_decided_in_this_method": true, "net_moment_μB_per_formula_unit": 0.0, "dimensions_of_bonding": 3, "is_polar": false, "nearest_neighbours_Å": {"As–O": 1.65, "Cu–O": 1.93, "Mg–O": 2.03}, "neighbours": {"Cu": "5 O (4 at 1.93 to 2.01 and 1 at 2.33 Å)", "Mg": "6 O at 2.03 to 2.22 Å", "As1 and As2": "4 O at 1.65 to 1.75 Å [AsO₄ tetrahedron, angles 99 to 114°]", "O1, O3 and O5": "1 As at 1.68 to 1.69 Å, 1 Cu at 1.93 to 2.01 Å and 1 Mg at 2.07 to 2.22 Å", "O2": "1 As at 1.66 Å, 1 Mg at 2.03 Å and 1 Cu at 2.33 Å", "O4": "2 As at 1.73 and 1.75 Å (135° apart)", "O6": "1 As at 1.65 Å and 1 Cu at 1.94 Å (As–O–Cu 154°)", "O7": "1 As at 1.67 Å and 2 Mg at 2.07 and 2.12 Å"}, "shortest_distances_of_other_pairs_Å": {"Cu–Mg": 3.16, "Mg–Mg": 3.38}, "lowest_mixture_of_other_formulas": [{"formula": "Cu3(AsO4)2", "space_group": "P2_1/c", "share_of_atoms": 0.394, "formation_energy_eV_per_atom": -1.177, "structure_is_from": "the Materials Project"}, {"formula": "Mg2As2O7", "space_group": "C2/m", "share_of_atoms": 0.333, "formation_energy_eV_per_atom": -2.141, "structure_is_from": "the Materials Project"}, {"formula": "MgAs2O6", "space_group": "P-31m", "share_of_atoms": 0.273, "formation_energy_eV_per_atom": -1.869, "structure_is_by_analogy": true}], "energy_above_that_mixture_meV_per_atom": 2}, "structure": {"cell": {"a": 7.111, "b": 8.433, "c": 9.57, "beta": 113.23}, "sites": [["Cu", "4e", 0.2039, 0.0624, 0.3346], ["Mg", "4e", 0.2642, 0.0685, 0.8907], ["As", "4e", 0.0362, 0.7242, 0.9668], ["As", "4e", 0.4535, 0.7325, 0.2661], ["O", "4e", 0.0099, 0.0775, 0.6619], ["O", "4e", 0.0665, 0.6012, 0.3995], ["O", "4e", 0.1339, 0.2346, 0.4513], ["O", "4e", 0.2636, 0.6529, 0.1028], ["O", "4e", 0.3483, 0.2431, 0.2887], ["O", "4e", 0.3931, 0.592, 0.8119], ["O", "4e", 0.4861, 0.5923, 0.3963]], "relaxed_in": "r²SCAN+U (U = 3 eV on Cu)", "before_relaxation": {"source": "a calculated one from the Materials Project", "space_group": "P2_1/c", "cell": {"a": 7.21, "b": 8.497, "c": 9.776, "beta": 112.35}, "sites": [["Cu", "4e", 0.2016, 0.0583, 0.3307], ["Mg", "4e", 0.2675, 0.0734, 0.8987], ["As", "4e", 0.0349, 0.7221, 0.9645], ["As", "4e", 0.4392, 0.726, 0.254], ["O", "4e", 0.012, 0.0829, 0.6723], ["O", "4e", 0.0702, 0.5978, 0.4063], ["O", "4e", 0.1414, 0.2256, 0.4561], ["O", "4e", 0.2566, 0.635, 0.0947], ["O", "4e", 0.3566, 0.2367, 0.297], ["O", "4e", 0.3637, 0.5892, 0.771], ["O", "4e", 0.4715, 0.5992, 0.3957]]}}, "notes_on_the_results": {"notes": ["DFT reaches this structure both by itself and after a learned potential has taken the relaxation's first steps. No distortion of lower symmetry was looked for, except any that an order of spins or orbitals brings, so the crystal may be unstable against one.", "Through its 5 O, Cu shares edges with 2 Mg, and corners with 5 As. Through its 6 O, Mg shares edges with 2 Cu and 1 Mg, and corners with 6 As. Through its 4 O, As1 shares corners with 3 Cu, 3 Mg and 1 As (As–O–As 135°). Through its 4 O, As2 shares corners with 2 Cu, 3 Mg and 1 As (As–O–As 135°).", "The formation energy is relative to Cu's fitted energy, hcp Mg, black As (not its usual form) and O₂'s fitted energy.", "Occupations of the d shells' natural orbitals, out of 1 for each spin, with U = 3 eV on Cu: Cu, majority 1.00 × 2, 0.99 × 3 and minority 1.00 × 2, 0.99 × 2, 0.28.", "The electrons with a U may settle in several states, and this is the lowest that a search found in this cell.", "The band gap is indirect, from a point near k = (0.28, 0, −0.11) to a point near k = (0.33, 0.49, −0.23). The least direct gap lies at the zone-boundary point k = (0.5, 0.5, 0). Here k is in the reciprocal axes of the conventional cell."]}, "run_times": {"relaxation_and_ground_state": ["The learned potential PET-MAD, first guess at the structure, which DFT may not use (44 atoms): 23 s on 4 vCPUs (Intel Xeon).", "r²SCAN+U single point, 25 runs: from 10 s (44 atoms, 24 k-points, light settings) to 2.6 min (44 atoms, 72 k-points, spin-polarised) on 16 vCPUs (AMD EPYC), summing to 18 min.", "r²SCAN+U search for the lowest filling of the orbitals, 3 runs (44 atoms, 6 k-points, spin-polarised, light settings): 74 s to 13 min each on 4 vCPUs (AMD EPYC), summing to 26 min.", "r²SCAN+U relaxation, 2 runs (44 atoms, spin-polarised, 7 steps): 39 s (12 k-points) and 45 s (24 k-points) on 16 vCPUs (AMD EPYC).", "r²SCAN+U single point with band energies, 3 runs (44 atoms, 72 k-points, spin-polarised): from 2.0 min (bands at 21 k-points) to 4.1 min (bands at 89 k-points) on 16 vCPUs (AMD EPYC), summing to 8.4 min.", "Together these used 9.1 vCPU-hours."]}}